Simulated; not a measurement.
{"case": "Sc in place of Ti at the interface of C49-TiSi₂(021) on Si(110)", "method": "The results below are calculated by density functional theory, and not measured. Each follows the name of its functional. The learned potential PET-MAD relaxed 224 starting structures. From its lowest, r²SCAN in our DFT code (PAW, 500 eV, Gaussian smearing of 0.1 eV) relaxed 8 to 0.02 eV/Å on a shifted 3×3 k-mesh, and gave the listed sites' values on 5×5. The slab has a dipole correction. Its two ends are held, at the distance that PET-MAD's relaxation or else the clean cell gave, unless r²SCAN's stress across it was over 0.3 GPa and so reset that. HSE06, also in our DFT code, ran on the whole cell at r²SCAN's structures. Its value is its difference from r²SCAN on 3×3, added to r²SCAN's. Taking that on 2×2 instead moves the energies and shifts that are given by up to 0.01 eV. For 2 of HSE06's sites our DFT code warned that a state with a gap or unpaired electrons might lie lower, which wasn't pursued. Band edges are the bulk crystal's in the same functional, placed in the cell by the potential at its atoms. For the lower density, only each region's lowest site, and any undistorted rival of a distorted one, were relaxed again by r²SCAN in a wider cell, with spin where they had it and values on 2×3. The meshes leave a change of under about 0.03 eV between the densities unresolved. A site has spin only where a moment is given. Nothing has spin–orbit coupling.", "check_against_measurements": "This method failed its check against measurements: r²SCAN missed 14 segregation and partition energies at silicides and germanides by 0.46 eV (root mean square), against 0.28 eV for guessing zero, though nearly all of those rest on one study each and about half weren't at equilibrium. Its shifts at the lowest site missed 22 measured changes in the effective barrier, mostly at unknown densities of dopant, by 0.26 eV, against 0.29 eV for guessing no change, and had the right sign for only 11 of the 15 that were 0.1 eV or more. No measurement tested the segregation energy from the semiconductor's interior, which site is lowest, the barriers themselves, or any value in HSE06 or at the lower density.", "numerical_checks": "In 24 cases at contacts, r²SCAN single points in VASP came within 0.08 eV of our DFT code's for one segregation energy each and any shift, and a finer k-mesh moved those by up to 0.04 eV. A longer search found no lower site for that energy but for a form of Se in Si that only a dense sheet can take. A slab thinner by a fifth moved four dopants' energies at one contact by up to 0.07 eV from the semiconductor's interior and 0.13 eV from the metal's.", "limits": "This is one ordered interface at 0 K, with one dopant atom in each cell. It has no steps, dislocations, vacancies, clusters or second phases, which can dominate a real sample, and nothing tests whether so much of the dopant would dissolve.", "interface": "Calculated figures here are r²SCAN's, unless another method is named. C49-TiSi₂ (space group Cmcm, with a = 3.53, b = 13.52 and c = 3.57 Å before straining) is laid with its (021) face on Si(110), and its [−1 0 0] direction along the semiconductor's [0 0 1]. The semiconductor has r²SCAN's own lattice, and the contact is strained to fit it, by +2.9% along that direction and +0.8% across it. That leaves it under a mean tension of 3.5 GPa, which a relaxed film lacks. That stress lowers a dopant's energy inside the contact by about 0.11 eV for each 5 Å³ that it adds, and does the opposite for one that shrinks the crystal. This orientation was picked because it fits a small cell, and needn't be the one in which a real film grows. The Si ends in a plane of 8 Si. The next plane has 1 Si, and the one over it 3 Si. The bonds from the semiconductor to the contact, up to 1.2 times the sum of the covalent radii, are 12 Si–Ti of 2.58 to 3.14 Å and 5 Si–Si of 2.30 to 2.45 Å. The slab has 29 Å of the semiconductor under 16 Å of the contact. The contact's far face is held on the strained crystal's sites, and is bare. Hydrogen closes every bond of the semiconductor's far face. The learned potential PET-MAD searched over where each crystal ends and how the two lie, with single atoms of Ti and Si added or removed, and r²SCAN relaxed 10 of its lowest structures. The lowest of those was taken. Short anneals with that potential then found no lower arrangement of the same atoms. The search may have missed a lower structure, and kept only abrupt ones, so any mixing or further reaction of the two crystals is left out. The structure wasn't compared with a measured one.", "definitions": "The segregation energy is that of the cell with Sc on the lowest site found at the interface, less that with it on the lowest found in one side's interior, both in place of Ti. It is negative where the dopant prefers the interface, which reaches from about 3.8 Å under the boundary to 3.2 Å over it. The boundary is the height at which Si, below, meets C49-TiSi₂. The energies in sites count from that lowest site at the interface. Every cell is neutral and has one dopant, so in an interior too the dopants form a sheet. Its carriers can pass to the other side, 1 to 2 nm away, so that reference isn't a bulk crystal's at a set Fermi level. The shift is the doped cell's barrier for electrons less the clean cell's, from the electrostatic potential at the deep atoms of each side, so that it includes any band bending in the first 1 to 2 nm. The barrier for holes changes by as much the other way. A barrier lies between the Fermi level and a band edge of bulk Si, and is negative where the Fermi level is in that band. Sc was also tried in place of Si or as an interstitial, with DFT only where the potential put that near the lowest. Sites that replace different atoms are compared at the chemical potentials that the crystals Si and TiSi₂ set.", "warnings": ["In r²SCAN the fit leaves C49-TiSi₂ under a mean tension of 3.5 GPa, which can move a misfitting dopant's energy there by tenths of an eV from a relaxed film's."], "dopant_density_in_1e14_per_cm2": 1.19, "segregation_energy_eV": {"from the interior of C49-TiSi₂": {"r2SCAN": -0.82, "HSE06": -0.88}}, "electron_barrier_shift_eV": {"r2SCAN": 0.0, "HSE06": -0.01}, "lowest_site_at_the_interface": {"relaxed_in": "r2SCAN", "place": "the third atomic layer of C49-TiSi₂", "sort": "in place of Ti", "height_over_the_boundary_A": 1.2, "neighbours": "10 Si at 2.68 to 3.15 Å and 3 Ti at 3.20 to 3.70 Å", "replaces_atom": 141}, "barriers_eV": {"r2SCAN": {"clean": {"for electrons": 0.41, "for holes": 0.37}, "doped": {"for electrons": 0.41, "for holes": 0.37}}, "HSE06": {"clean": {"for electrons": 0.56, "for holes": 0.59}, "doped": {"for electrons": 0.55, "for holes": 0.6}}}, "at_a_lower_density_in_r2SCAN": {"dopant_density_in_1e14_per_cm2": 0.6, "segregation_energy_eV": {"from the interior of C49-TiSi₂": -0.82}, "electron_barrier_shift_eV": 0.0, "neighbours_at_the_interface": "10 Si at 2.68 to 3.14 Å and 3 Ti at 3.21 to 3.70 Å"}, "over_all_sorts_of_site_in_r2SCAN": {"lowest_sort": {"at the interface": "in place of Ti", "inside Si": "as an interstitial", "inside C49-TiSi₂": "in place of Ti"}, "segregation_energy_eV": {"from the interior of Si": -3.87, "from the interior of C49-TiSi₂": -0.82}, "electron_barrier_shift_eV": 0.0}, "sites": [{"relaxed_in": "r2SCAN", "place": "the interior of Si", "sort": "as an interstitial", "height_over_the_boundary_A": -14.3, "neighbours": "10 Si at 2.51 to 2.81 Å", "moment_muB": {"r2SCAN": 1.0}, "counts_as_the_interface": false, "energy_eV": {"r2SCAN": 3.87}, "raises_the_upper_ends_levels_against_the_lowers_by_eV": {"r2SCAN": 0.34}}, {"relaxed_in": "r2SCAN", "place": "the third atomic layer of C49-TiSi₂", "sort": "in place of Ti", "height_over_the_boundary_A": 1.2, "neighbours": "10 Si at 2.68 to 3.15 Å and 3 Ti at 3.20 to 3.70 Å", "replaces_atom": 141, "counts_as_the_interface": true, "energy_eV": {"r2SCAN": 0.0, "HSE06": 0.0}, "electron_barrier_shift_eV": {"r2SCAN": 0.0, "HSE06": -0.01}}, {"relaxed_in": "r2SCAN", "place": "the third atomic layer of C49-TiSi₂", "sort": "in place of Ti", "height_over_the_boundary_A": 1.3, "neighbours": "10 Si at 2.65 to 2.99 Å and 3 Ti at 3.30 to 3.62 Å", "replaces_atom": 153, "counts_as_the_interface": true, "energy_eV": {"r2SCAN": 0.48}, "electron_barrier_shift_eV": {"r2SCAN": 0.06}}, {"relaxed_in": "r2SCAN", "place": "the third atomic layer of C49-TiSi₂", "sort": "in place of Ti", "height_over_the_boundary_A": 1.6, "neighbours": "9 Si at 2.69 to 3.63 Å and 5 Ti at 3.15 to 3.72 Å", "replaces_atom": 142, "counts_as_the_interface": true, "energy_eV": {"r2SCAN": 0.5}, "electron_barrier_shift_eV": {"r2SCAN": -0.03}}, {"relaxed_in": "r2SCAN", "place": "the third atomic layer of C49-TiSi₂", "sort": "in place of Ti", "height_over_the_boundary_A": 1.6, "neighbours": "10 Si at 2.67 to 2.90 Å and 5 Ti at 3.29 to 3.72 Å", "replaces_atom": 154, "counts_as_the_interface": true, "energy_eV": {"r2SCAN": 0.42}, "electron_barrier_shift_eV": {"r2SCAN": -0.01}}, {"relaxed_in": "r2SCAN", "place": "the interior of C49-TiSi₂", "sort": "in place of Ti", "height_over_the_boundary_A": 8.0, "neighbours": "10 Si at 2.64 to 2.85 Å and 6 Ti at 3.28 to 3.63 Å", "replaces_atom": 214, "counts_as_the_interface": false, "energy_eV": {"r2SCAN": 0.82, "HSE06": 0.88}}], "change_in_an_electrons_potential_energy": {"about": "In r²SCAN, with the dopant on that lowest site: the median over the other atoms in slices of 4 Å, against the deep atoms of Si.", "height_over_the_boundary_A": [-30, -27, -22, -17, -13, -9, -6, -2, 2, 6, 10, 14, 16], "eV": [0.0, 0.0, 0.0, 0.0, 0.0, 0.0, 0.0, 0.01, 0.01, 0.0, 0.0, 0.0, 0.0]}, "structures": {"about": "Cartesian positions in Å, both relaxed in r²SCAN. The doped one has the lowest site at the interface, and began from PET-MAD's relaxed structure. Atoms count from 1.", "cell": [[7.6993, 5.4442, 0.0], [-7.6993, 5.4442, 0.0], [0.0, 0.0, 60.3723]], "boundary_z": 37.36, "held_atoms": [1, 2, 3, 4, 13, 14, 15, 16, 25, 26, 27, 28, 37, 38, 39, 40, 49, 50, 51, 52, 53, 54, 55, 56, 190, 191, 193, 194, 208, 209, 211, 212, 226, 227, 229, 230], "clean": ["Si -1.937 8.172 7.717", "Si -3.861 4.068 7.717", "Si 7.688 5.440 9.626", "Si -1.936 6.799 9.626", "Si 1.914 2.717 11.548", "Si -0.011 9.523 11.548", "Si 3.839 5.439 13.472", "Si 1.914 1.356 13.472", "Si -1.936 2.718 15.397", "Si 3.839 4.078 15.397", "Si -0.010 5.439 17.322", "Si 5.764 6.801 17.322", "Si 1.913 2.728 7.717", "Si -0.012 9.512 7.717", "Si 3.838 5.440 9.626", "Si 1.913 1.355 9.626", "Si -1.936 2.718 11.548", "Si 3.838 4.078 11.548", "Si -0.011 5.439 13.473", "Si 5.763 6.801 13.472", "Si 1.914 8.162 15.396", "Si -0.011 4.079 15.397", "Si -3.860 5.440 17.321", "Si 1.914 6.800 17.321", "Si 1.913 8.172 7.717", "Si -0.012 4.067 7.717", "Si -3.861 5.440 9.626", "Si 1.913 6.799 9.626", "Si -1.936 8.162 11.548", "Si -3.861 4.078 11.548", "Si 7.688 5.439 13.471", "Si -1.936 6.801 13.472", "Si 1.914 2.718 15.397", "Si -0.011 9.523 15.396", "Si 3.839 5.439 17.322", "Si 1.914 1.357 17.322", "Si -1.937 2.728 7.717", "Si 3.838 4.068 7.717", "Si -0.011 5.440 9.626", "Si 5.763 6.800 9.626", "Si 1.914 8.162 11.548", "Si -0.011 4.078 11.548", "Si -3.861 5.439 13.472", "Si 1.914 6.801 13.472", "Si -1.935 8.162 15.397", "Si -3.860 4.079 15.397", "Si 7.689 5.440 17.320", "Si -1.935 6.801 17.322", "H -1.936 7.305 6.500", "H -3.862 4.935 6.500", "H 1.913 1.861 6.501", "H -0.012 10.379 6.500", "H 1.913 7.305 6.500", "H -0.012 4.935 6.501", "H -1.936 1.861 6.501", "H 3.838 4.935 6.501", "Si 1.914 8.162 19.245", "Si -0.010 4.079 19.248", "Si -3.860 5.440 21.171", "Si 1.915 6.800 21.169", "Si -1.934 8.161 23.096", "Si -3.860 4.079 23.096", "Si 7.689 5.441 25.011", "Si -1.935 6.800 25.022", "Si 1.916 2.719 26.953", "Si -0.009 9.522 26.929", "Si 3.842 5.436 28.877", "Si 1.915 1.363 28.883", "Si -1.944 2.722 30.797", "Si 3.851 4.063 30.800", "Si -1.935 8.162 19.246", "Si -3.860 4.079 19.246", "Si 7.689 5.440 21.167", "Si -1.935 6.800 21.171", "Si 1.915 2.718 23.099", "Si -0.010 9.523 23.089", "Si 3.841 5.439 25.023", "Si 1.915 1.358 25.025", "Si -1.938 2.720 26.947", "Si 3.841 4.078 26.949", "Si -0.011 5.435 28.881", "Si 5.762 6.803 28.871", "Si 1.909 8.163 30.771", "Si -0.017 4.080 30.818", "Si -1.935 2.718 19.246", "Si 3.840 4.079 19.247", "Si -0.010 5.439 21.173", "Si 5.764 6.801 21.171", "Si 1.915 8.162 23.092", "Si -0.010 4.079 23.099", "Si -3.861 5.440 25.021", "Si 1.915 6.799 25.016", "Si -1.934 8.160 26.947", "Si -3.862 4.082 26.947", "Si 7.690 5.448 28.841", "Si -1.933 6.797 28.873", "Si 1.913 2.721 30.821", "Si -0.007 9.532 30.751", "Si 1.915 2.718 19.247", "Si -0.010 9.523 19.244", "Si 3.840 5.439 21.172", "Si 1.915 1.357 21.173", "Si -1.935 2.718 23.096", "Si 3.840 4.078 23.097", "Si -0.010 5.439 25.026", "Si 5.764 6.802 25.021", "Si 1.916 8.160 26.937", "Si -0.010 4.077 26.953", "Si -3.863 5.441 28.875", "Si 1.915 6.795 28.858", "Si -1.920 8.156 30.798", "Si -3.868 4.080 30.800", "Si -0.016 5.416 32.767", "Si -1.931 1.365 32.726", "Si 1.970 8.216 34.485", "Si 0.027 4.072 34.738", "Si -3.828 5.177 36.768", "Si 1.849 7.325 36.621", "Si -3.853 5.446 32.722", "Si 1.914 6.763 32.666", "Si -2.017 8.195 34.639", "Si -3.829 4.114 34.658", "Si 0.054 10.661 36.359", "Si -2.172 6.932 36.632", "Si -0.839 9.582 38.281", "Si 3.836 5.439 32.712", "Si 1.926 1.373 32.760", "Si -1.928 2.738 34.653", "Si 3.776 4.157 34.702", "Si 0.058 5.795 36.368", "Si -1.783 1.261 36.507", "Si -0.927 5.861 38.452", "Si -0.009 0.020 32.652", "Si -1.951 6.802 32.733", "Si 1.923 2.638 34.775", "Si -0.028 9.418 34.446", "Si 3.695 5.748 36.577", "Si -5.761 6.617 36.711", "Si -0.884 2.389 38.343", "Si 3.460 3.811 37.837", "Ti -5.907 4.203 38.712", "Ti -2.708 4.162 39.197", "Si 3.177 4.163 40.140", "Si -0.045 4.115 39.810", "Ti -4.298 4.145 41.910", "Ti -1.010 4.147 42.243", "Si 5.409 4.145 40.952", "Si 4.766 4.153 43.231", "Si 1.624 4.154 42.867", "Si 0.838 9.595 41.258", "Si -0.685 9.585 44.054", "Si -5.241 4.147 44.416", "Ti 1.734 5.842 38.792", "Ti 5.031 5.885 39.145", "Si -4.489 6.006 39.908", "Si -0.051 0.528 39.714", "Ti 3.397 5.990 41.942", "Ti 6.713 5.953 42.242", "Si -2.392 5.982 40.961", "Si -2.950 5.960 43.251", "Si -6.068 5.946 42.853", "Si 0.809 5.967 41.312", "Si -0.700 5.972 44.057", "Si 2.452 5.966 44.427", "Ti 1.697 2.385 38.980", "Ti -2.565 7.814 39.154", "Si 3.210 7.746 39.802", "Si 0.053 7.771 39.653", "Ti -4.312 7.763 41.951", "Ti -0.957 7.783 42.200", "Si -2.394 2.307 40.921", "Si -2.949 2.338 43.232", "Si 1.637 7.789 42.833", "Si 0.769 2.312 41.362", "Si -0.705 2.331 44.064", "Si 2.441 2.332 44.429", "Ti -2.641 4.148 45.071", "Ti 0.670 4.152 45.345", "Si -1.275 9.592 46.350", "Si 3.281 4.152 45.997", "Ti -0.986 4.150 48.174", "Ti 2.315 4.150 48.453", "Si 0.960 9.592 47.187", "Si 0.353 9.594 49.489", "Si 4.948 4.151 49.139", "Si -3.594 4.150 47.578", "Ti 0.708 4.150 51.285", "Ti 3.945 4.150 51.566", "Si -5.113 4.150 50.340", "Si -5.576 4.150 52.676", "Si -1.013 9.594 52.303", "Si -1.942 4.149 50.745", "Si -3.331 4.150 53.500", "Si -0.195 4.150 53.872", "Ti 5.056 5.967 45.069", "Ti 0.673 0.514 45.343", "Si -1.281 5.969 46.355", "Si -4.418 5.962 45.999", "Ti 6.713 5.965 48.174", "Ti -5.383 5.964 48.455", "Si 0.956 5.967 47.187", "Si 0.351 5.966 49.490", "Si -2.754 5.965 49.140", "Si 4.107 5.963 47.577", "Ti 0.708 0.521 51.285", "Ti -3.752 5.963 51.568", "Si 2.586 5.966 50.338", "Si 2.124 5.965 52.676", "Si -1.013 5.965 52.303", "Si 5.756 5.965 50.746", "Si 4.368 5.965 53.500", "Si -0.195 0.521 53.872", "Ti -2.647 7.779 45.061", "Ti 0.677 7.780 45.339", "Si -1.287 2.333 46.361", "Si 3.283 7.781 45.998", "Ti -0.986 7.781 48.173", "Ti 2.317 7.780 48.454", "Si 0.953 2.332 47.187", "Si 0.351 2.336 49.490", "Si -2.751 2.336 49.141", "Si -3.595 7.779 47.579", "Ti 0.707 7.780 51.285", "Ti 3.947 7.779 51.566", "Si 2.587 2.335 50.339", "Si 2.124 2.336 52.676", "Si -1.013 2.336 52.303", "Si -1.943 7.779 50.749", "Si -3.331 7.780 53.500", "Si -0.195 7.780 53.872"], "doped": ["Si -1.937 8.172 7.666", "Si -3.861 4.068 7.666", "Si 7.688 5.440 9.574", "Si -1.936 6.799 9.574", "Si 1.915 2.716 11.498", "Si -0.010 9.521 11.496", "Si 3.841 5.436 13.422", "Si 1.916 1.353 13.422", "Si -1.933 2.713 15.347", "Si 3.842 4.074 15.346", "Si -0.006 5.433 17.273", "Si 5.768 6.794 17.271", "Si 1.913 2.728 7.666", "Si -0.012 9.512 7.665", "Si 3.838 5.440 9.575", "Si 1.913 1.355 9.575", "Si -1.935 2.716 11.498", "Si 3.840 4.076 11.497", "Si -0.009 5.436 13.422", "Si 5.766 6.797 13.421", "Si 1.917 8.157 15.346", "Si -0.008 4.074 15.347", "Si -3.856 5.433 17.271", "Si 1.918 6.794 17.270", "Si 1.913 8.172 7.666", "Si -0.012 4.067 7.666", "Si -3.861 5.440 9.574", "Si 1.913 6.799 9.574", "Si -1.935 8.160 11.497", "Si -3.860 4.077 11.496", "Si 7.690 5.436 13.421", "Si -1.934 6.797 13.421", "Si 1.917 2.713 15.347", "Si -0.008 9.518 15.345", "Si 3.843 5.433 17.272", "Si 1.918 1.350 17.272", "Si -1.937 2.728 7.666", "Si 3.838 4.068 7.666", "Si -0.011 5.440 9.575", "Si 5.763 6.800 9.575", "Si 1.915 8.160 11.497", "Si -0.010 4.077 11.497", "Si -3.859 5.436 13.421", "Si 1.916 6.797 13.421", "Si -1.932 8.157 15.346", "Si -3.857 4.074 15.346", "Si 7.693 5.433 17.270", "Si -1.931 6.794 17.271", "H -1.936 7.305 6.449", "H -3.862 4.935 6.449", "H 1.913 1.861 6.449", "H -0.012 10.379 6.449", "H 1.913 7.305 6.449", "H -0.012 4.935 6.449", "H -1.936 1.861 6.449", "H 3.838 4.935 6.449", "Si 1.920 8.154 19.195", "Si -0.005 4.071 19.198", "Si -3.854 5.430 21.121", "Si 1.921 6.791 21.119", "Si -1.927 8.150 23.048", "Si -3.853 4.068 23.046", "Si 7.697 5.429 24.961", "Si -1.927 6.788 24.973", "Si 1.925 2.705 26.906", "Si 0.000 9.508 26.879", "Si 3.852 5.421 28.830", "Si 1.924 1.348 28.836", "Si -1.933 2.704 30.752", "Si 3.860 4.046 30.753", "Si -1.930 8.154 19.197", "Si -3.855 4.071 19.196", "Si 7.695 5.431 21.117", "Si -1.929 6.791 21.122", "Si 1.922 2.707 23.051", "Si -0.003 9.512 23.039", "Si 3.848 5.427 24.974", "Si 1.923 1.346 24.977", "Si -1.929 2.706 26.899", "Si 3.851 4.064 26.901", "Si -0.001 5.419 28.836", "Si 5.772 6.788 28.824", "Si 1.919 8.146 30.719", "Si -0.006 4.064 30.774", "Si -1.930 2.710 19.197", "Si 3.845 4.071 19.197", "Si -0.004 5.430 21.124", "Si 5.770 6.792 21.122", "Si 1.922 8.150 23.043", "Si -0.003 4.068 23.050", "Si -3.853 5.428 24.971", "Si 1.923 6.787 24.966", "Si -1.925 8.146 26.899", "Si -3.853 4.068 26.896", "Si 7.699 5.432 28.792", "Si -1.923 6.783 28.826", "Si 1.923 2.705 30.774", "Si 0.004 9.515 30.701", "Si 1.920 2.710 19.198", "Si -0.005 9.515 19.193", "Si 3.846 5.430 21.123", "Si 1.921 1.348 21.123", "Si -1.929 2.707 23.048", "Si 3.847 4.067 23.048", "Si -0.002 5.426 24.978", "Si 5.772 6.789 24.973", "Si 1.924 8.146 26.888", "Si -0.002 4.063 26.906", "Si -3.853 5.426 28.825", "Si 1.924 6.779 28.808", "Si -1.908 8.139 30.753", "Si -3.857 4.063 30.747", "Si 0.001 5.397 32.728", "Si -1.923 1.340 32.679", "Si 1.984 8.210 34.443", "Si 0.031 4.037 34.693", "Si -3.748 5.186 36.706", "Si 1.870 7.215 36.528", "Si -3.839 5.429 32.666", "Si 1.926 6.756 32.621", "Si -1.994 8.184 34.585", "Si -3.809 4.108 34.607", "Si 0.044 10.662 36.316", "Si -2.134 6.945 36.584", "Si -0.846 9.597 38.262", "Si 3.841 5.420 32.667", "Si 1.938 1.355 32.713", "Si -1.924 2.713 34.603", "Si 3.791 4.121 34.648", "Si 0.054 5.742 36.336", "Si -1.774 1.260 36.476", "Si -0.917 5.857 38.426", "Si 0.005 0.003 32.601", "Si -1.934 6.781 32.686", "Si 1.933 2.607 34.736", "Si -0.014 9.415 34.404", "Si 3.723 5.699 36.519", "Si -5.738 6.604 36.683", "Si -0.888 2.400 38.317", "Si 3.476 3.791 37.817", "Sc -5.812 4.208 38.520", "Ti -2.684 4.169 39.209", "Si 3.180 4.164 40.121", "Si -0.039 4.121 39.799", "Ti -4.298 4.143 41.899", "Ti -1.001 4.146 42.238", "Si 5.397 4.144 40.958", "Si 4.776 4.154 43.239", "Si 1.627 4.155 42.865", "Si 0.839 9.596 41.261", "Si -0.673 9.584 44.051", "Si -5.237 4.147 44.413", "Ti 1.746 5.863 38.781", "Ti 5.040 5.869 39.125", "Si -4.476 6.033 39.958", "Si -0.051 0.548 39.708", "Ti 3.409 5.980 41.945", "Ti 6.727 5.948 42.238", "Si -2.366 5.989 40.963", "Si -2.944 5.963 43.250", "Si -6.062 5.947 42.855", "Si 0.817 5.961 41.306", "Si -0.693 5.975 44.055", "Si 2.457 5.966 44.427", "Ti 1.701 2.393 38.963", "Ti -2.556 7.816 39.139", "Si 3.238 7.721 39.870", "Si 0.053 7.762 39.639", "Ti -4.301 7.776 41.950", "Ti -0.944 7.790 42.191", "Si -2.351 2.298 40.915", "Si -2.937 2.335 43.227", "Si 1.644 7.786 42.835", "Si 0.778 2.318 41.354", "Si -0.696 2.328 44.064", "Si 2.445 2.332 44.430", "Ti -2.637 4.147 45.066", "Ti 0.673 4.152 45.344", "Si -1.272 9.592 46.349", "Si 3.286 4.153 45.998", "Ti -0.983 4.149 48.175", "Ti 2.318 4.150 48.453", "Si 0.962 9.592 47.188", "Si 0.353 9.594 49.489", "Si 4.950 4.150 49.139", "Si -3.589 4.149 47.576", "Ti 0.709 4.149 51.286", "Ti 3.945 4.150 51.566", "Si -5.112 4.149 50.339", "Si -5.576 4.150 52.676", "Si -1.013 9.594 52.304", "Si -1.941 4.149 50.745", "Si -3.331 4.150 53.500", "Si -0.195 4.150 53.872", "Ti 5.064 5.968 45.070", "Ti 0.680 0.515 45.346", "Si -1.278 5.967 46.354", "Si -4.413 5.961 45.999", "Ti 6.715 5.965 48.175", "Ti -5.380 5.963 48.454", "Si 0.958 5.967 47.188", "Si 0.351 5.965 49.490", "Si -2.751 5.965 49.140", "Si 4.109 5.964 47.577", "Ti 0.708 0.522 51.285", "Ti -3.753 5.963 51.567", "Si 2.586 5.965 50.338", "Si 2.124 5.965 52.676", "Si -1.013 5.965 52.304", "Si 5.757 5.965 50.748", "Si 4.368 5.965 53.500", "Si -0.195 0.521 53.872", "Ti -2.641 7.778 45.060", "Ti 0.682 7.779 45.342", "Si -1.283 2.335 46.360", "Si 3.289 7.781 45.998", "Ti -0.985 7.779 48.173", "Ti 2.321 7.780 48.454", "Si 0.957 2.333 47.187", "Si 0.353 2.335 49.490", "Si -2.749 2.335 49.141", "Si -3.592 7.778 47.579", "Ti 0.706 7.779 51.285", "Ti 3.947 7.779 51.565", "Si 2.588 2.334 50.339", "Si 2.124 2.336 52.676", "Si -1.013 2.336 52.304", "Si -1.943 7.778 50.750", "Si -3.331 7.780 53.500", "Si -0.195 7.780 53.872"]}, "run_times": ["r²SCAN relaxation in our DFT code, 9 runs (230 to 231 atoms): 332 to 552 s each on 16 vCPUs (AMD EPYC, Intel Xeon).", "search of the dopant's sites with the learned potential PET-MAD (230 atoms): 1,270 s on 16 vCPUs (AMD EPYC).", "r²SCAN single point in our DFT code, 14 runs (2 to 230 atoms): 3 to 922 s each on 16 vCPUs (AMD EPYC, Intel Xeon).", "r²SCAN single point in our DFT code, 4 runs (231 to 460 atoms): 431 to 549 s each on 32 vCPUs (AMD EPYC).", "r²SCAN relaxation in our DFT code, 4 runs (231 to 460 atoms): 518 to 680 s each on 32 vCPUs (AMD EPYC).", "run in our DFT code that needed a larger machine (231 atoms): 1,851 s on 60 vCPUs (Intel Xeon).", "r²SCAN single point in our DFT code (231 atoms): 1,611 s on 60 vCPUs (Intel Xeon).", "HSE06 single point in our DFT code, 3 runs (230 atoms): 378 to 522 s each on 60 vCPUs (AMD EPYC, Intel Xeon).", "HSE06 single point in our DFT code, 3 runs (230 atoms): 224 to 268 s each on 32 vCPUs (AMD EPYC).", "r²SCAN band edges of a bulk crystal in our DFT code, 2 runs (2 atoms): 5 s each on 16 vCPUs (AMD EPYC).", "HSE06 band edges of a bulk crystal in our DFT code (2 atoms): 7 s on 16 vCPUs (AMD EPYC)."]}